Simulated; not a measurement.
{"formula": "NiCo5Te12", "space_group": "C2/m", "property": "Bader charges", "method": {"name": "r²SCAN+rVV10, with Bader's analysis of the density", "program": "our DFT code", "known_error": "In our tests on over 100 crystals, our DFT code's and VASP's mean charges of an element differed by 0.01 e in the median, and by about 0.3 e at most, in perchlorates, where our DFT code's match a calculation with all the electrons."}, "notes": ["A Bader charge is not an oxidation state: in a salt it's usually smaller, and in an alloy it also counts how the atoms share the space.", "Our own script averages the atoms' charges, and gives any maximum of the density on a bond between two like atoms of a non-metal or metalloid to those atoms.", "Electrons between the atoms, as in an electride, count as an atom's unless the density has a maximum there.", "The values leave out spin–orbit coupling."], "structure": {"cell": {"a": 6.453, "b": 11.181, "c": 11.726, "beta": 100.65}, "sites": [["Ni", "2a", 0, 0, 0], ["Co", "2d", 0, 0.5, 0.5], ["Co", "4g", 0, 0.3334, 0], ["Co", "4h", 0, 0.1665, 0.5], ["Te", "4i", 0.1277, 0, 0.3839], ["Te", "4i", 0.2965, 0, 0.8831], ["Te", "8j", 0.1278, 0.3334, 0.384], ["Te", "8j", 0.2069, 0.1678, 0.1168]], "relaxed_in": "r²SCAN+rVV10", "starting_structure": "a calculated one from the Alexandria database"}, "values": {"mean_charges_e": {"Ni": 0.04, "Co": 0.09, "Te": -0.04}, "mean_basin_volumes_Å3": {"Ni": 12.2, "Co": 12.0, "Te": 28.6}}, "ground_state": {"method": "r²SCAN+rVV10", "program": "our DFT code", "energy_above_hull_meV_per_atom": 25, "magnetic_order": "none"}, "run_times": {"this_property": ["Our DFT code, r²SCAN+rVV10 single point with Bader charges (18 atoms, 252 k-points): 1.7 min on 16 vCPUs (AMD EPYC)."]}}